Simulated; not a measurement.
{"formula": "Pd3Zn2Al", "space_group": "P-3m1", "property": "Bader charges", "method": {"name": "r²SCAN, with Bader's analysis of the density", "program": "our DFT code", "known_error": "In our tests on over 100 crystals, our DFT code's and VASP's mean charges of an element differed by 0.01 e in the median, and by about 0.3 e at most, in perchlorates, where our DFT code's match a calculation with all the electrons."}, "notes": ["Sites are numbered by element in the order of the structure's list, and are given only where an element's atoms differ by 0.05 e or more.", "A Bader charge is not an oxidation state: in a salt it's usually smaller, and in an alloy it also counts how the atoms share the space.", "Our own script averages the atoms' charges, and gives any maximum of the density on a bond between two like atoms of a non-metal or metalloid to those atoms.", "Electrons between the atoms, as in an electride, count as an atom's unless the density has a maximum there."], "values": {"mean_charges_e": {"Pd": -0.92, "Zn": 0.47, "Al": 1.81}, "charges_of_unlike_sites_e": {"Pd1": -0.81, "Pd2": -0.97}, "mean_basin_volumes_Å3": {"Pd": 18.3, "Zn": 11.2, "Al": 6.7}}, "structure": {"cell": {"a": 4.293, "c": 5.266}, "sites": [["Pd", "1a", 0, 0, 0], ["Pd", "2d", "1/3", "2/3", 0.3412], ["Zn", "2d", "1/3", "2/3", 0.8397], ["Al", "1b", 0, 0, 0.5]], "relaxed_in": "r²SCAN", "starting_structure": "a calculated one from the Alexandria database"}, "ground_state": {"method": "r²SCAN", "program": "our DFT code", "energy_above_hull_meV_per_atom": 13, "magnetic_order": "none"}, "run_times": {"this_property": ["Our DFT code, r²SCAN single point with Bader charges (6 atoms, 1,152 k-points): 18 s on 4 vCPUs (AMD EPYC)."]}}